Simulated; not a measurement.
{"formula": "CaPt3Al6", "space_group": "P2_1/m", "property": "orbital make-up of the electronic states", "method": {"name": "r²SCAN, with Löwdin's projections of the states", "program": "our DFT code", "known_error": "In our tests on 61 crystals, our DFT code and VASP agreed within 0.05 eV on a centre and 1 point on a share nine times in ten, but another choice of orbitals often changes a share by 10 to 60% of itself, and typically moves a centre by 0.1 eV, or by 0.3 for an early metal's d and 0.7 for a metal's p."}, "notes": ["Our DFT code projects the states on free atoms' orbitals, made orthogonal by Löwdin's method, and our own script averages over energy, so counts and shares are approximate.", "A shell's centre is the mean energy of the middle 80% of its filled states, over all its element's atoms, and its marks are the means around their 10% and 90% points. Its count includes its share of the bonds, so a formally empty shell has one too.", "Energies are from the Fermi level, and states are counted down to −12 eV, or −17 for Al 3p. A shell may have gaps between its marks, so its centre is a mean and needn't be a level. Weight in a distant band can pull a mark far out, and the centre too.", "Densities of states are of both spins, and are converged to about 5%, except beside narrow peaks and in dips. Those at the Fermi level are averaged over about 0.1 eV, so beside a steep edge they take in its tail.", "The rest of the states lies in shells that aren't named, such as most elements' outer s, or in no orbital, as between the atoms. Most metals' empty p shells aren't projected on, so their neighbours' counts and shares take in part of that weight.", "The empty d shell of Ca is projected on for the shares, and not for the counts.", "The d shell of Ca is wide enough to take in part of the neighbours' states, so its weight at the Fermi level can be too high.", "These states are calculated without spin–orbit coupling, which would split Pt 5d."], "values": {"filled_shells": {"Pt 5d": {"electrons_per_atom": 9.0, "centre_eV": -4.35, "lower_mark_eV": -5.9, "upper_mark_eV": -2.7}, "Al 3p": {"electrons_per_atom": 2.2, "centre_eV": -3.81, "lower_mark_eV": -8.0, "upper_mark_eV": -0.6}}, "states_at_the_fermi_level_per_eV_per_atom": 0.28, "mean_states_per_eV_per_atom_in_ranges_from_the_fermi_level": {"−1.5 to 0 eV": 0.37, "−0.3 to 0 eV": 0.3, "0 to 0.3 eV": 0.27, "0 to 1.5 eV": 0.24}, "shares_at_the_fermi_level_percent": {"Al 3p": 57, "Pt 5d": 14, "Ca 3d": 11, "the rest": 17}, "states_at_the_fermi_level_per_eV_per_atom_of_its_element": {"Ca 3d": 0.32, "Pt 5d": 0.13, "Al 3p": 0.26}}, "structure": {"cell": {"a": 8.397, "b": 4.27, "c": 9.788, "beta": 93.41}, "sites": [["Ca", "2e", 0.0467, 0.25, 0.3073], ["Pt", "2e", 0.1684, 0.25, 0.876], ["Pt", "2e", 0.3774, 0.25, 0.1533], ["Pt", "2e", 0.7212, 0.25, 0.4845], ["Al", "2e", 0.2081, 0.25, 0.624], ["Al", "2e", 0.4248, 0.25, 0.42], ["Al", "2e", 0.4681, 0.25, 0.9147], ["Al", "2e", 0.6834, 0.25, 0.2176], ["Al", "2e", 0.6992, 0.25, 0.7338], ["Al", "2e", 0.8852, 0.25, 0.979]], "relaxed_in": "r²SCAN", "starting_structure": "a calculated one from the Alexandria database"}, "ground_state": {"method": "r²SCAN", "program": "our DFT code", "energy_above_hull_meV_per_atom": 67, "magnetic_order": "none"}, "notes_on_the_results": {"notes": ["Within 1.5 eV of the Fermi level the density of states, per eV and atom and averaged over about 0.1 eV, is highest (0.42) at −1.20 eV. Within 1.5 eV of the Fermi level it is lowest (0.17) at +1.20 eV."]}, "run_times": {"this_property": ["Our DFT code, r²SCAN single point with density of states, 2 runs (20 atoms, 160 k-points, 840-point k-mesh for the density of states): 2.0 to 2.4 min each on 16 vCPUs (Intel Xeon).", "Of these, the runs added for the analysis of the shells (methods run: r²SCAN) used 38 vCPU-minutes.", "Of these, the runs added for the analysis of the Fermi level (methods run: r²SCAN) used 32 vCPU-minutes.", "A calculation may also rest on runs that weren't added for it."]}}